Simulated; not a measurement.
{"formula": "PuSbOSe2", "space_group": "P4/nmm", "property": "band gap", "method": {"name": "HSE06, without phonons or spin–orbit coupling", "program": "dft", "known_error": "In our tests HSE06 left no gap in two magnets that are measured to have one of about 1 eV or more."}, "notes": ["The calculation keeps the crystal's symmetry, so it could miss a gap that needs orbitals or charges to order, or atoms to pair.", "The remaining notes are on the crystal's structure and ground state.", "A partly filled 5f shell has several states in r²SCAN, and a calculation can end in one that is up to 0.1 eV per atom above the lowest, with another gap and another ranking of the magnetic orders.", "r²SCAN puts the filled 5f levels of plutonium too high and the empty ones too low, which can close a gap, and then makes its magnetic order unreliable.", "r²SCAN+rVV10 can give a metal moments that are too large, or that the real one lacks, and can choose the wrong order."], "caution": "Some of these results are doubtful; see the notes after them.", "structure": {"origin_choice": 2, "cell": {"a": 4.009, "c": 13.883}, "sites": [["Pu", "2c", 0.25, 0.25, 0.0876], ["Sb", "2c", 0.25, 0.25, 0.6253], ["O", "2a", 0.75, 0.25, 0], ["Se", "2c", 0.25, 0.25, 0.3854], ["Se", "2c", 0.25, 0.25, 0.8129]], "relaxed_in": "r²SCAN+rVV10", "starting_structure": "a calculated one from the Alexandria database"}, "values": {"band_gap_eV": 0.0}, "ground_state": {"method": "r²SCAN+rVV10", "program": "dft", "energy_above_hull_meV_per_atom": 6, "band_gap_eV": 0.0, "band_gap_with_spin_orbit_eV": 0.0, "magnetic_order": "ferromagnetic", "kind_of_order_is_decided_in_this_method": false}, "notes_on_the_results": {"notes": ["The bands touch, cross or nearly do, so any gap is under 0.05 eV.", "The band edges aren't followed once the gap has closed, so how far the bands overlap or have crossed is unknown.", "It isn't counted as a half-metal in HSE06: the majority spin has a gap of 0.07 eV, but the Fermi level lies at or beyond its upper edge.", "HSE06's state is the lower of two that were found with the d or f orbitals filled differently, by 2 meV per atom.", "The remaining notes are on the crystal's structure and ground state.", "The ground state's moments on plutonium are the spins alone, without the orbital moments that spin–orbit coupling brings. The real moments on plutonium, and their order, may be quite different, or they may vanish.", "The magnetic order is undecided, since an order that lay near or below parallel spins in rougher runs has no final run on this structure."]}, "run_times": {"this_property": ["HSE06 single point with band energies, 2 runs (40 atoms, 6 k-points, bands at 16 k-points, spin-polarised): 82 to 99 min each on 32 vCPUs (Intel Xeon).", "PBEsol+U single point, 3 runs (40 atoms, 4 k-points, spin-polarised): 2.3 to 6.1 min each on 4 vCPUs (Intel Xeon), summing to 13 min.", "PBEsol+U single point (40 atoms, 4 k-points, spin-polarised): 6.0 min on 16 vCPUs (Intel Xeon).", "PBEsol+U search for the lowest filling of the orbitals (40 atoms, 4 k-points, spin-polarised, light settings): 25 min on 16 vCPUs (Intel Xeon).", "Together these used 106 vCPU-hours."]}}